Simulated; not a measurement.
{"formula": "TiFeP", "space_group": "P-62m", "property": "magnetocrystalline anisotropy and orbital moments", "method": {"name": "r²SCAN with spin–orbit coupling, in the projected form, by second variation, summed by tetrahedra, without the spins' canting", "program": "dft", "known_error": "On 20 ferromagnetic metals in our tests, given their measured structures and orders, it had the measured easy direction for 16 and the anisotropy constant within a factor of two for 10, but another order can reverse its sign. r²SCAN has no unique form for spins that can tilt. On 60 random magnets with small cells, in the DFT code but with smearing, older PAW data and coarser k-meshes, the spin–orbit part in its multicollinear form, which we trust less, differed from the projected form's by a median of 21%, and had the other sign for 6."}, "notes": ["The anisotropy is for 0 K, and includes the dipolar energy. We haven't tested the orbital moments against measurements.", "The remaining notes are on the crystal's structure and ground state.", "r²SCAN can give a metal moments that are too large, or that the real one lacks, and can choose the wrong order."], "caution": "The crystal's structure or ground state is in some doubt; see the notes after the results.", "values": {"anisotropy_constant_MJ_per_m3": -0.26, "anisotropy_energy_meV_per_magnetic_atom": -0.06, "easy_plane_at_right_angles_to": "c", "direction_is_clear_of_the_k_point_error": true, "orbital_moments_μB": {"spins along c": {"Ti": 0.0, "Fe": 0.035}, "spins along [120]": {"Ti": -0.002, "Fe": 0.038}}}, "structure": {"cell": {"a": 6.195, "c": 3.384}, "sites": [["Ti", "3f", 0.4077, 0, 0], ["Fe", "3g", 0.7463, 0, 0.5], ["P", "1a", 0, 0, 0], ["P", "2d", "1/3", "2/3", 0.5]], "relaxed_in": "r²SCAN", "starting_structure": "a calculated one from the Materials Project"}, "ground_state": {"method": "r²SCAN", "program": "dft", "energy_above_hull_meV_per_atom": 0, "magnetic_order": "antiferromagnetic"}, "notes_on_the_results": {"notes": ["In the calculated order, spins are parallel out to 3.38 Å, and opposed in 2/3 of the Fe–Fe pairs at 4.07 Å and in none at 4.34 Å. The real crystal's pattern can be another.", "Spin–orbit coupling is added to the collinear state by second variation. In r²SCAN the spin moments within atomic spheres are Ti ±0.04; Fe ±1.93 and ±1.83 μB.", "The spins lie in the plane at right angles to c. Along c they cost 0.060 meV per magnetic atom more, so K = −0.257 MJ/m³, to within about 0.010 from the k-points and how they are summed. The order has less symmetry than the crystal, and this is for the domain whose spins are reversed by the shortest step along [110] and kept by that along a.", "In meV per magnetic atom, the energy along [120] less that along c is made of −0.088 from spin–orbit coupling in second variation with smearing, +0.005 from removing the smearing and +0.023 from the dipolar fields between the atoms (without a sample's shape). Half the change in each element's spin–orbit energy is Ti +0.003, Fe −0.090, P +0.001. That splits what two elements cause together equally between them, and would add up to the first part if second order were exact.", "Orbital moments are means over a site's atoms, projected on orthogonalised (Löwdin) atomic orbitals, in second variation, and positive where parallel to the atom's spin.", "The dipolar part is summed over the spin density of the run without spin–orbit coupling. It leaves out each atom's field on itself, taking an atom to be all the points that lie nearest to it. With touching spheres as the atoms, it would be +0.025 meV per magnetic atom, in place of +0.023.", "In its projected form, r²SCAN sees the spin density only along the direction that is being tested, so a tilt of the spins away from that direction has no exchange field. Symmetry lets the spins cant when they lie along some of these directions. The projected form leaves out the energy of that canting, which can exceed the whole anisotropy, and reverse its sign.", "The finest k-mesh has 1,584 points. The directions' energies are summed on it by tetrahedra, which have no smearing but converge more slowly with the k-mesh. The density, the spin and orbital moments and the elements' shares have a Gaussian smearing of 0.1 eV. The PAW data and the cutoff, of 561 eV, are the defaults of the DFT code.", "The remaining notes are on the crystal's structure and ground state.", "An estimate puts this formula's other structure higher. It rests on a stored DFT result in the DFT code's r²SCAN.", "A non-collinear magnetic order, of which none was calculated, is likely to be lower.", "In its magnetic order, a distortion shifts atoms by up to 0.02 Å, which is averaged out in the structure that is given."]}, "run_times": {"this_property": ["r²SCAN single point (18 atoms, 198 k-points, spin-polarised): 68 s on 8 vCPUs (Intel Xeon).", "NumPy and SciPy, dipolar sum over the spin density: 7 s on 8 vCPUs (Intel Xeon).", "r²SCAN single point with force-theorem magnetic anisotropy, continued from the converged state (18 atoms, 198 k-points, 1,584-point k-mesh for the non-self-consistent bands, spin-polarised): 9.2 min on 8 vCPUs (Intel Xeon).", "Together these used 83 vCPU-minutes."]}}